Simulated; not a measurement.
{"formula": "As2S3", "space_group": "P2_1/c", "property": "the band gap in LAK, TASK, mTASK or HLE17, semilocal stand-ins for a hybrid", "method": {"name": "a meta-GGA made for gaps, starting from the crystal as relaxed in r²SCAN+rVV10", "program": "VASP 6.6.1", "settings": {"functional": "TASK"}, "run_in": "TASK", "in_general": "Each meta-GGA is self-consistent on the ground state's structure and magnetic order, without spin–orbit coupling. In our tests against measured gaps, mean errors for s–p semiconductors and wide-gap insulators were: TASK +0.1 and −0.5 eV, mTASK +0.4 and +0.5, LAK −0.2 and −2.4, HLE17 −0.3 and −1.7, and r²SCAN −0.6 and −2.5. All were low for oxides with empty d shells, and TASK averaged −0.7 in oxides and fluorides. VASP gives the levels, and our own scripts find the band edges. Any check in GPAW calls Libxc through a wrapper of our own for LAK and HLE17, and makes some of its PAW files afresh."}, "values": {"band_gap_in_TASK_in_eV": 2.58, "excess_of_the_least_direct_gap_over_the_band_gap_in_TASK_in_eV": 0.28}, "structure": {"cell": {"a": 4.28, "b": 9.634, "c": 12.196, "beta": 110.06}, "sites": [["As", "4e", 0.0988, 0.3074, 0.2342], ["As", "4e", 0.3759, 0.179, 0.0129], ["S", "4e", 0.0572, 0.706, 0.1224], ["S", "4e", 0.1669, 0.1027, 0.1516], ["S", "4e", 0.3868, 0.6222, 0.9006]], "relaxed_in": "r²SCAN+rVV10", "starting_structure": "a measured one from the Crystallography Open Database"}, "notes_on_the_results": {"notes": ["Band gap in TASK, by VASP, on the structure that r²SCAN+rVV10 gave: 2.58 eV, indirect, from the zone-boundary point k = (0.5, 0, 0) to a point near k = (0.05, 0.33, −0.26). The least direct gap is 2.86 eV, at a point near k = (0.01, 0.1, −0.27). Here k is in the reciprocal axes of the conventional cell.", "Band gap in r²SCAN+rVV10 itself, by our DFT code in the ground state: 2.08 eV, indirect, from the zone-boundary point k = (0.5, 0, 0) to a point near k = (0.07, 0.29, −0.31)."]}, "run_times": {"this_calculation": ["VASP, TASK ground state and band-edge search (20 atoms, 20 k-points): 12 min on 16 vCPUs (AMD EPYC)."]}}